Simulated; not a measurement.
{"formula": "Zr2Si", "space_group": "P-62m", "property": "relaxed structure and formation energy", "method": {"name": "r²SCAN", "program": "dft", "known_error": "On alloys and other crystals with few anions or none in our tests, it missed measured formation enthalpies by 0.05 eV per atom and volumes by 1.5% on average. Its competing phases and elements may have used one too. Put on one zero, their energies agreed within 0.13 meV per atom in nine of ten, but about one magnetic run in fifty ended in another state."}, "notes": ["A learned potential took the relaxation's first steps, and DFT finished it. No distortion of lower symmetry was looked for, except any that an order of spins or orbitals brings, so the crystal may be unstable against one.", "The hull is built from a list of measured and predicted phases of these elements, in the same method. Most of those were relaxed by a learned potential and then loosely by DFT, which in a few left the potential's cell as it was.", "In our tests the cohesive energies of 22 transition metals missed by 0.4 eV per atom on average, and a compound carries its elements' errors in proportion.", "The states at the Fermi level are averaged over about 0.1 eV.", "A label such as Zr1 counts that element's sites, in the structure's order.", "The formation energy is relative to ω-Zr (lower in r²SCAN than its usual form) and diamond Si."], "structure": {"cell": {"a": 7.379, "c": 3.785}, "sites": [["Zr", "3f", 0.4051, 0, 0], ["Zr", "3g", 0.7441, 0, 0.5], ["Si", "1a", 0, 0, 0], ["Si", "2d", "1/3", "2/3", 0.5]], "relaxed_in": "r²SCAN", "before_relaxation": {"source": "a calculated one from the Alexandria database", "space_group": "P-62m", "cell": {"a": 7.382, "c": 3.793}, "sites": [["Zr", "3f", 0.405, 0, 0], ["Zr", "3g", 0.7432, 0, 0.5], ["Si", "1a", 0, 0, 0], ["Si", "2d", "1/3", "2/3", 0.5]]}}, "values": {"formation_energy_eV_per_atom": -0.771, "energy_above_hull_meV_per_atom": 56, "cohesive_energy_eV_per_atom": 6.12, "band_gap_eV": 0.0, "states_at_fermi_level_per_eV_per_atom": 0.56, "unenhanced_sommerfeld_coefficient_mJ_per_K2_per_mol_of_atoms": 1.31, "density_g_per_cm3": 5.88, "volume_Å3_per_atom": 19.83, "magnetic_order": "none", "dimensions_of_bonding": 3, "is_polar": false, "nearest_neighbours_Å": {"Zr–Si": 2.67}, "neighbours": {"Zr1": "5 Si (4 at 2.93 and 1 at 2.99 Å) and 12 Zr (6 at 3.14 to 3.23 and 6 at 3.79 to 3.88 Å)", "Zr2": "4 Si (2 at 2.67 and 2 at 2.79 Å) and 10 Zr (8 at 3.14 to 3.27 and 2 at 3.79 Å)", "Si1": "9 Zr (6 at 2.67 and 3 at 2.99 Å) [tricapped trigonal prism]", "Si2": "9 Zr (3 at 2.79 and 6 at 2.93 Å)"}, "shortest_distances_of_other_pairs_Å": {"Si–Si": 3.79}, "lowest_mixture_of_other_formulas": [{"formula": "Zr3Si2", "space_group": "P4/mbm", "share_of_atoms": 0.556, "formation_energy_eV_per_atom": -0.928, "structure_is_from": "the Materials Project"}, {"formula": "Zr3Si", "space_group": "P4_2/n", "share_of_atoms": 0.444, "formation_energy_eV_per_atom": -0.596, "structure_is_from": "the Materials Project"}], "energy_above_that_mixture_meV_per_atom": 10}, "measured": ["Measured on Zr2Si (tetragonal, I4/mcm): band gap 0 eV (metallic, no gap).", "Measured on Zr2Si (C16, I4/mcm): density 6 g/cm³.", "Measured on Zr2Si (tetragonal, I4/mcm): density 5.99 g/cm³ (theoretical density).", "Measured on Zr2Si (tetragonal, I4/mcm): formation enthalpy -208.5 kJ/mol.", "Measured on Zr2Si (I4/mcm): formation enthalpy -210 kJ/mol (298 K).", "Measured on Zr2Si (CuAl2 type, I4/mcm): formation enthalpy -50 kcal/mol (298 K).", "Measured on Zr2Si (I4/mcm): volume 19.29 Å³/atom (diffraction).", "Measured on Zr2Si (I4/mcm): volume 19.39 Å³/atom (diffraction)."], "notes_on_the_results": {"notes": ["The crystal lies 56 meV per atom above another structure of this formula, a measured one (COD 2310931) in space group I4/mcm. That structure has a formation energy of −0.827 eV per atom and 19.4 Å³ per atom, and is listed with 6 atoms in its primitive cell. On its own mesh of k-points, that structure's gap is zero in r²SCAN.", "No lower state came from starting with parallel spins."]}, "run_times": {"relaxation_and_ground_state": ["The learned potential PET-MAD, first guess at the structure, which DFT may not use (9 atoms): 16 s on 4 vCPUs (AMD EPYC).", "r²SCAN single point, 5 runs (9 atoms): from 10 s (225 k-points, light settings) to 16 s (225 k-points, spin-polarised, light settings) on 4 vCPUs (AMD EPYC), summing to 68 s.", "r²SCAN relaxation (9 atoms, 250 k-points, 6 steps): 28 s on 4 vCPUs (AMD EPYC).", "r²SCAN single point with band energies (9 atoms, 297 k-points, bands at 128 k-points): 11 s on 16 vCPUs (AMD EPYC).", "Together these used 10 vCPU-minutes."]}}